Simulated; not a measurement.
{"formula": "Ba5Ta4O15", "space_group": "P-3m1", "property": "the gap, split-off energies, and Rashba and valley splittings of an insulator", "method": {"name": "a study of the band edges with spin–orbit coupling, starting from the crystal as relaxed in r²SCAN", "program": "dft", "settings": {"functional": "r2SCAN"}, "run_in": "r²SCAN with spin–orbit coupling", "as_run": ["The DFT code calculated the crystal again in r²SCAN with spin–orbit coupling, self-consistently and with no atom moved."], "in_general": "The DFT code finds the band edges self-consistently with spin–orbit coupling, on the ground state's structure. A Rashba or other linear coefficient is half the slope at which the spins' branches part, from where time reversal joins them. In r²SCAN, split-off energies lie typically 5% under the measurements in Carrier and Wei (arXiv:cond-mat/0403409). One giant Rashba splitting matches Sakano's photoemission (arXiv:1205.3005). The gaps are too narrow. The DFT code gives the levels and spins. Our own scripts take their differences and slopes, and take the crystal field out of a split-off energy by Hopfield's model."}, "notes": ["The DFT code calculated the crystal again in r²SCAN with spin–orbit coupling, self-consistently and with no atom moved.", "The crystal has an inversion, which with time reversal keeps every level twofold, so no band's spins are split."], "structure": {"cell": {"a": 5.8, "c": 11.85}, "sites": [["Ba", "1a", 0, 0, 0], ["Ba", "2d", "1/3", "2/3", 0.2114], ["Ba", "2d", "1/3", "2/3", 0.5681], ["Ta", "2c", 0, 0, 0.3137], ["Ta", "2d", "1/3", "2/3", 0.8962], ["O", "3e", 0.5, 0, 0], ["O", "6i", 0.1633, 0.8367, 0.3859], ["O", "6i", 0.1689, 0.8311, 0.8093]], "relaxed_in": "r²SCAN", "starting_structure": "a measured one from the Crystallography Open Database"}, "values": {"band_gap_with_spin–orbit_coupling_in_r²SCAN_in_eV": 3.51, "split-off_energy_of_the_valence_edge_in_r²SCAN_in_eV": null, "spin_splitting_at_the_valence_edge_in_r²SCAN_in_meV": 0, "linear_coefficient_of_the_valence_edge's_spin_splitting_in_r²SCAN_in_eV_Å": 0, "share_of_Rashba's_pattern_in_the_valence_edge's_spins_in_r²SCAN_in_%": 0, "share_of_the_valence_edge's_spins_on_one_axis_in_r²SCAN_in_%": null, "overall_share_of_the_valence_edge's_spins_on_one_axis_in_r²SCAN_in_%": null, "split-off_energy_of_the_conduction_edge_in_r²SCAN_in_eV": 0.34, "spin_splitting_at_the_conduction_edge_in_r²SCAN_in_meV": 0, "linear_coefficient_of_the_conduction_edge's_spin_splitting_in_r²SCAN_in_eV_Å": 0, "share_of_Rashba's_pattern_in_the_conduction_edge's_spins_in_r²SCAN_in_%": 0, "share_of_the_conduction_edge's_spins_on_one_axis_in_r²SCAN_in_%": null, "overall_share_of_the_conduction_edge's_spins_on_one_axis_in_r²SCAN_in_%": null, "valley_splitting_of_the_valence_edge_in_r²SCAN_in_meV": 0}, "notes_on_the_results": {"notes": ["Band gap with the coupling: 3.51 eV, indirect, from A to Γ, against 3.62 eV without it. At the valence edge's k-point the direct gap is only 11 meV wider.", "Without the coupling, the conduction edge at Γ has three levels within 116 meV. With it, the second pair of levels there lies 141 meV higher than the first, and the third 423 meV higher. That fits one threefold level which the crystal field has split, with a split-off energy of 340 meV, though the levels' orbitals weren't examined.", "Without the coupling, the valence edge isn't a threefold level that lies clear of the other bands, so it gets no split-off energy."]}, "run_times": {"this_calculation": ["r²SCAN+SOC single point with band energies (24 atoms, 36 k-points, with a search for the band edges over many further k-points): 17 s on 16 vCPUs (AMD EPYC)."]}}